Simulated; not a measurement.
{"formula": "NaBa3Ru2O9", "space_group": "P6_3/mmc", "property": "relaxed structure and formation energy", "method": {"name": "r²SCAN", "program": "dft", "known_error": "On oxides and halides in our tests, it missed measured formation enthalpies by 0.07 eV per atom and volumes by 1% on average. Its competing phases and elements may have used any of our builds. Put on one zero, their energies agreed within 0.13 meV per atom in nine of ten, but about one magnetic run in fifty ended in another state."}, "notes": ["A learned potential took the relaxation's first steps, and DFT finished it. No distortion of lower symmetry was looked for, except any that an order of spins or orbitals brings, so the crystal may be unstable against one.", "The hull is built from a list of measured and predicted phases of these elements, in the same method. Most of those were relaxed by a learned potential and then loosely by DFT, which in a few left the potential's cell as it was.", "In our tests the cohesive energies of 22 transition metals missed by 0.4 eV per atom on average, and a compound carries its elements' errors in proportion.", "The states at the Fermi level are averaged over about 0.1 eV.", "A label such as Ba1 counts that element's sites, in the structure's order.", "The formation energy is relative to bcc Na, bcc Ba, hcp Ru and O₂ molecules.", "Without a U, r²SCAN can turn an insulating oxide or halide with moments into a metal.", "The calculation leaves out spin–orbit coupling, which is strong on Ru, and can change or remove the moments, and with them the order and any gap.", "r²SCAN can give a metal moments that are too large, or that the real one lacks, and can choose the wrong order."], "caution": "Some of these results are doubtful; see the notes after them.", "values": {"formation_energy_eV_per_atom": -2.116, "energy_above_hull_meV_per_atom": 0, "cohesive_energy_eV_per_atom": 5.14, "band_gap_eV": 0.0, "states_at_fermi_level_per_eV_per_atom": 0.31, "unenhanced_sommerfeld_coefficient_mJ_per_K2_per_mol_of_atoms": 0.72, "density_g_per_cm3": 6.01, "volume_Å3_per_atom": 14.38, "magnetic_order": "antiferromagnetic", "kind_of_order_is_decided_in_this_method": true, "net_moment_μB_per_formula_unit": 0.0, "dimensions_of_bonding": 3, "is_polar": false, "nearest_neighbours_Å": {"Ru–O": 1.84, "Na–O": 2.22, "Ba–O": 2.93}, "neighbours": {"Na": "6 O at 2.22 Å [NaO₆ octahedron]", "Ba1": "12 O at 2.94 Å [BaO₁₂ anticuboctahedron]", "Ba2": "12 O (6 at 2.93, 3 at 2.96 and 3 at 3.07 Å) [BaO₁₂ cuboctahedron]", "Ru": "6 O (3 at 1.84 and 3 at 2.05 Å) [RuO₆ octahedron, uneven bonds, angles 80 to 96°]", "O1": "2 Ru at 2.05 Å (84° apart) and 4 Ba (2 at 2.94 and 2 at 2.96 Å)", "O2": "1 Ru at 1.84 Å, 1 Na at 2.22 Å and 4 Ba (2 at 2.93, 1 at 2.94 and 1 at 3.07 Å)"}, "shortest_distances_of_other_pairs_Å": {"Ru–Ru": 2.75, "Ba–Ru": 3.51, "Na–Ba": 3.62}, "lowest_mixture_of_other_formulas": [{"formula": "NaBa4Ru3O12", "space_group": "P6_3mc", "share_of_atoms": 0.667, "formation_energy_eV_per_atom": -2.14, "structure_is_from": "the Materials Project"}, {"formula": "NaBa2RuO6", "space_group": "Fm-3m", "share_of_atoms": 0.333, "formation_energy_eV_per_atom": -2.034, "structure_is_from": "OQMD"}], "energy_above_that_mixture_meV_per_atom": -11}, "measured": ["Measured at an unlisted temperature: a = 5.873 Å and c = 14.468 Å (Stitzer et al., Journal of the American Chemical Society, 2002; COD 4115316). The relaxed volume is 0.2% smaller. In the measured cell, the relaxed fractional coordinates put every atom within 0.02 Å of its measured place.", "Measured: volume 14.40 Å³/atom (293 K, diffraction)."], "structure": {"cell": {"a": 5.865, "c": 14.484}, "sites": [["Na", "2a", 0, 0, 0], ["Ba", "2b", 0, 0, 0.25], ["Ba", "4f", "1/3", "2/3", 0.0913], ["Ru", "4f", "1/3", "2/3", 0.6549], ["O", "6h", 0.5174, 0.0348, 0.25], ["O", "12k", 0.1774, 0.3548, 0.5899]], "relaxed_in": "r²SCAN", "before_relaxation": {"source": "a measured one from the Crystallography Open Database", "space_group": "P6_3/mmc", "cell": {"a": 5.873, "c": 14.468}, "sites": [["Na", "2a", 0, 0, 0], ["Ba", "2b", 0, 0, 0.25], ["Ba", "4f", "1/3", "2/3", 0.0924], ["Ru", "4f", "1/3", "2/3", 0.655], ["O", "6h", 0.5177, 0.0354, 0.25], ["O", "12k", 0.1778, 0.3556, 0.5899]]}}, "notes_on_the_results": {"notes": ["Through its 6 O, Na shares faces with 8 Ba, and corners with 6 Ru. Through its 12 O, Ba1 shares faces with 2 Na, 6 Ba and 6 Ru, and corners with 12 Ba. Through its 12 O, Ba2 shares faces with 3 Na, 7 Ba and 4 Ru, and corners with 9 Ba and 3 Ru. Through its 6 O, Ru shares faces with 7 Ba and 1 Ru, and corners with 3 Na and 3 Ba.", "No other structure of this formula was found to lie lower.", "The relaxed crystal is itself among the listed phases, one from the Materials Project, and the Materials Project or the COD lists a sample in its space group.", "The Ru ions lie on a symmetry axis and, by a rough count from the net moment, may have their d level partly filled. Uniform strains that split it led to no clearly lower state, but no run started from a Jahn–Teller distortion that alternates from ion to ion. So r²SCAN could have missed a gap that needs such a distortion, or an order of the orbitals or charges.", "Its Fermi level lies about 0.1 eV below a gap of about 0.9 eV, with 2 holes between them for every 30 atoms."]}, "run_times": {"relaxation_and_ground_state": ["r²SCAN single point, 22 runs: from 10 s (30 atoms, 108 k-points, light settings) to 2.5 min (30 atoms, 50 k-points, spin-polarised, light settings) on 4 vCPUs, summing to 25 min.", "r²SCAN single point (60 atoms, 200 k-points, spin-polarised): 6 s on one H100 GPU.", "r²SCAN relaxation (30 atoms, 147 k-points, spin-polarised, 7 steps): 66 s on 4 vCPUs (Intel Xeon 6975P-C).", "r²SCAN relaxation, 2 runs (spin-polarised): 89 s (30 atoms, 400 k-points, 6 steps) and 91 s (60 atoms, 48 k-points, 8 steps) on 16 vCPUs (AMD EPYC).", "r²SCAN relaxation (30 atoms, 147 k-points, spin-polarised, 7 steps): 7 s on one H100 GPU.", "r²SCAN single point with band energies (30 atoms, 400 k-points, bands at 72 k-points, spin-polarised): 94 s on 16 vCPUs (AMD EPYC).", "Together these used 3.0 vCPU-hours and 13 s of an H100."]}}